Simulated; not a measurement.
{"material": "Zr₃Au on InGaAs₂(001)", "family": "metallic compounds on III–V and II–VI semiconductors", "design": {"semiconductor": "InGaAs2", "face": "(001)", "contact": "Zr3Au"}, "name": "Zr₃Au on InGaAs₂(001)", "semiconductor": "InGaAs2", "semiconductor_face": "(001)", "contact": "Zr3Au", "contact_structure": "relaxed from COD 1510331", "contact_space_group": "Pm-3n", "spin": "none, so any magnetic order is left out", "terminating_element": null, "segregated_element": null, "method": "Periodic cells of alternating semiconductor and contact, each with two interfaces and its own orientation of the contact, which takes the strain. The learned potential PET-MAD chose each cell's endings and arrangement. Our DFT code then relaxed all but the semiconductor's middle in r²SCAN (with that build's own PAW datasets, at 480 eV). That build's own runs of the bulk crystals set its energies and levels against tables of the crystals' lattices, energies of formation and HSE06 band edges. Those tables and the comparison with measurements were made beforehand, with older builds of our DFT code. A barrier joins r²SCAN's Fermi level to the bulk's HSE06 band edges through the electrostatic potential in that middle, with spin–orbit coupling in the valence edge. It and the interface energy are means of the cell's two interfaces. The interface energy is against the bulk semiconductor and the strained contact, whose strain energy is the learned potential's, at the chemical potentials given, which are in the middle of any range that is left free, and against the pure element for any added atoms. That with no reservoir has each cell at the potentials that favour it least, of those that the two crystals allow with the difference between the two mixed elements held as given. A relaxation has settled once its forces are under 0.12 eV/Å and the next step promises under 0.03 eV, or once they are under 0.35 eV/Å and two steps have gained under 0.03 eV.", "check_against_measurements": {"summary": "This method failed its comparison with measurements on such contacts. Against 47 published barriers of cleanly laid contacts on III–V crystals, nearly all pure metals and two on an antimony-covered face, it was 0.30 eV off (root mean square), and 0.19 eV too low on average. The difference between two contacts on one crystal was 0.22 eV off, which is worse than the 0.17 eV of predicting none, though the difference between two semiconductors under one metal did beat that. These compounds, the ordered alloys and interface energies are unchecked. So these values are this method's, and aren't known to be a real contact's.", "properties": {}}, "notes": ["arsenic's chemical potential is against its layers as r²SCAN relaxed them, which lie much further apart than in grey arsenic", "every interface is clean and at 0 K; the search lets the outer 3 to 4 Å of each crystal mix, which for a reactive metal can take up most or all of the contact, as that may be only 11 Å thick", "the search is short and can miss the lowest arrangement, and the barriers have no image lowering or band bending", "the k-mesh is shifted to leave out the zone's centre, so states at a band's very edge aren't sampled; a negative barrier means that the Fermi level lies in the band, and its size is rough", "VASP supplied the band edges' small steps from the k-mesh to the true extrema, and the spin–orbit shift", "the two mixed elements' chemical potentials differ as the energies of formation of InAs and GaAs do, or as nearly as the contact allows", "InGaAs₂ is an ordered crystal, which stands for the alloy with equal parts"], "caution": "Some of these results are doubtful; see the notes after them.", "electron_barrier_eV": -0.24, "hole_barrier_eV": 0.76, "hse06_band_gap_eV": 0.52, "interface_energy_J_per_m2": null, "interface_energy_with_no_reservoir_J_per_m2": null, "values_are": "means over the cells", "cells_without_a_result": 0, "barrier_standard_error_eV": 0.17, "barrier_standard_error_is": "from the difference between a cell's two interfaces", "chemical_potentials_against_the_elements_eV": {"In": -0.36, "Ga": -0.49, "As": -0.36, "Zr": -0.26, "Au": -0.77}, "cells": [{"contact_face": "(210)", "contact_strains_percent": [6.7, -4.6], "area_angstrom2": 69.0, "formula": "As37Au10Ga16In16Zr37", "electron_barrier_eV": -0.26, "hole_barrier_eV": 0.78, "interface_energy_J_per_m2": null, "rough_electron_barriers_at_the_semiconductors_upper_and_lower_faces_from_the_field_in_its_middle_eV": [-0.2, -0.32], "depth_of_the_deepest_atom_whose_bonding_differs_from_the_bulks_angstrom": 4.6, "k_mesh": [4, 2, 1], "largest_force_eV_per_angstrom": 0.111, "relaxation_settled": true, "thickest_mixed_layer_angstrom": 4.5, "contact_atoms": 47, "contact_atoms_over_3.6_angstrom_from_the_semiconductors": 18, "structure_from_the_learned_potential": {"lattice_angstrom": [[4.154, 4.154, 0.0], [-8.308, 8.308, 0.0], [-1.94, 1.646, 39.299]], "species": ["Zr", "Au", "Zr", "Au", "Zr", "Zr", "Zr", "As", "Zr", "As", "Zr", "Zr", "As", "Zr", "Zr", "Zr", "As", "Zr", "In", "In", "In", "Zr", "As", "As", "In", "As", "As", "Ga", "Ga", "Ga", "Ga", "As", "As", "As", "As", "In", "In", "In", "In", "As", "As", "As", "As", "Ga", "Ga", "Ga", "Ga", "As", "As", "As", "As", "In", "In", "In", "In", "As", "As", "As", "As", "Ga", "Ga", "Ga", "Ga", "As", "As", "As", "As", "In", "In", "In", "In", "As", "As", "As", "As", "Ga", "Ga", "Ga", "Ga", "Zr", "As", "Zr", "As", "Zr", "As", "Zr", "As", "As", "Zr", "Zr", "Au", "Au", "Zr", "Zr", "Zr", "Zr", "Zr", "Au", "Zr", "Au", "Zr", "Zr", "Zr", "Zr", "Au", "Zr", "Zr", "Au", "Zr", "Zr", "Zr", "Zr", "Au", "Zr", "Zr", "Au"], "cartesian_positions_angstrom": [[-5.973, 7.069, -16.399], [-3.726, 8.665, -15.785], [0.172, 3.838, -15.751], [-4.877, 11.593, -15.678], [2.198, 5.963, -15.698], [-1.76, 6.57, -15.532], [-6.643, 9.32, -14.772], [-0.865, 9.108, -14.902], [-2.41, 4.154, -13.492], [0.117, 5.814, -13.594], [-4.542, 7.081, -13.386], [-3.463, 10.412, -13.439], [-0.178, 2.46, -13.303], [2.264, 4.175, -13.134], [-1.414, 7.831, -12.522], [-6.616, 9.161, -11.954], [-3.751, 8.595, -11.33], [-0.128, 4.286, -11.04], [-3.136, 5.389, -10.985], [-4.854, 11.496, -10.78], [-2.184, 2.154, -10.626], [-6.066, 6.364, -10.435], [-0.285, 6.193, -9.005], [-0.098, 2.18, -8.825], [-6.091, 9.154, -9.09], [-4.175, 6.144, -8.608], [-3.812, 10.493, -8.448], [0.024, 8.173, -7.401], [-4.02, 8.187, -7.189], [-0.138, 0.093, -7.191], [-0.074, 4.24, -7.425], [-1.97, 8.286, -5.905], [-6.23, 8.344, -5.933], [1.945, 4.176, -5.942], [-2.093, 4.123, -5.983], [-2.077, 6.231, -4.323], [-6.231, 6.231, -4.323], [2.077, 2.077, -4.323], [2.077, 6.231, -4.323], [0.0, 6.231, -2.726], [-4.154, 6.231, -2.726], [-4.154, 10.385, -2.726], [0.0, 2.077, -2.726], [0.0, 8.308, -1.363], [-4.154, 8.308, -1.363], [0.0, 0.0, -1.363], [0.0, 4.154, -1.363], [-2.077, 8.308, 0.0], [-6.231, 8.308, 0.0], [2.077, 4.154, 0.0], [-2.077, 4.154, 0.0], [-2.077, 6.231, 1.597], [-6.231, 6.231, 1.597], [2.077, 2.077, 1.597], [2.077, 6.231, 1.597], [0.0, 6.231, 3.195], [-4.154, 6.231, 3.195], [-4.154, 10.385, 3.195], [0.0, 2.077, 3.195], [0.0, 8.308, 4.557], [-4.154, 8.308, 4.557], [0.0, 0.0, 4.557], [0.0, 4.154, 4.557], [-2.065, 8.314, 5.974], [-6.218, 8.284, 5.943], [2.067, 4.141, 5.917], [-2.086, 4.202, 5.925], [1.925, 6.25, 7.441], [-6.129, 10.375, 7.503], [-1.962, 6.243, 7.591], [-6.098, 6.238, 7.583], [-0.079, 2.048, 8.884], [-4.018, 6.052, 9.238], [-4.078, 10.282, 9.216], [0.049, 6.208, 9.319], [4.026, 4.199, 10.196], [-0.432, 3.886, 10.384], [-3.159, 8.128, 10.641], [-0.623, 7.988, 11.029], [-5.459, 6.55, 11.443], [1.924, 3.674, 11.542], [-4.599, 9.923, 12.221], [-7.129, 8.507, 12.238], [0.161, 5.521, 12.409], [-1.701, 3.003, 13.159], [-3.72, 4.833, 13.504], [-4.207, 7.543, 13.723], [-2.311, 9.512, 13.794], [3.067, 4.555, 13.882], [1.023, 2.469, 13.866], [-1.547, 6.81, 14.259], [-6.536, 7.86, 15.327], [-1.084, 4.326, 15.596], [0.955, 6.45, 15.619], [-4.567, 10.009, 15.579], [-3.658, 6.917, 16.363], [-1.51, 9.006, 16.355], [1.675, 3.74, 16.403], [0.06, 1.166, 16.731], [-3.055, 4.295, 17.667], [-6.458, 7.573, 18.074], [-1.23, 6.583, 18.528], [-0.236, 3.589, 18.797], [1.792, 5.672, 18.785], [-3.429, 8.796, 18.63], [-5.459, 10.829, 18.59], [-4.771, 5.906, 19.346], [0.239, 0.841, 19.929], [-2.992, 4.29, 20.537], [1.89, 3.43, 21.246], [-5.387, 8.637, 20.921], [-3.193, 10.525, 21.392], [-0.108, 5.647, 21.141], [-2.284, 7.63, 21.116], [-1.315, 2.656, 21.734], [-4.58, 5.923, 22.303]]}, "structure_relaxed_in_r2scan": {"lattice_angstrom": [[4.154, 4.154, 0.0], [-8.308, 8.308, 0.0], [-1.852, 1.66, 39.262]], "species": ["Zr", "Au", "Zr", "Au", "Zr", "Zr", "Zr", "As", "Zr", "As", "Zr", "Zr", "As", "Zr", "Zr", "Zr", "As", "Zr", "In", "In", "In", "Zr", "As", "As", "In", "As", "As", "Ga", "Ga", "Ga", "Ga", "As", "As", "As", "As", "In", "In", "In", "In", "As", "As", "As", "As", "Ga", "Ga", "Ga", "Ga", "As", "As", "As", "As", "In", "In", "In", "In", "As", "As", "As", "As", "Ga", "Ga", "Ga", "Ga", "As", "As", "As", "As", "In", "In", "In", "In", "As", "As", "As", "As", "Ga", "Ga", "Ga", "Ga", "Zr", "As", "Zr", "As", "Zr", "As", "Zr", "As", "As", "Zr", "Zr", "Au", "Au", "Zr", "Zr", "Zr", "Zr", "Zr", "Au", "Zr", "Au", "Zr", "Zr", "Zr", "Zr", "Au", "Zr", "Zr", "Au", "Zr", "Zr", "Zr", "Zr", "Au", "Zr", "Zr", "Au"], "cartesian_positions_angstrom": [[-6.018, 7.047, -16.402], [-3.707, 8.662, -15.731], [0.122, 3.806, -15.716], [-4.829, 11.574, -15.649], [2.178, 5.889, -15.654], [-1.716, 6.555, -15.542], [-6.622, 9.367, -14.761], [-0.771, 9.093, -15.025], [-2.367, 4.159, -13.518], [0.132, 5.848, -13.564], [-4.555, 7.019, -13.383], [-3.508, 10.426, -13.401], [-0.174, 2.437, -13.249], [2.24, 4.139, -13.082], [-1.459, 7.847, -12.614], [-6.566, 9.136, -11.932], [-3.776, 8.57, -11.346], [-0.188, 4.24, -11.082], [-3.142, 5.284, -11.012], [-4.872, 11.506, -10.742], [-2.135, 2.021, -10.525], [-6.085, 6.301, -10.479], [-0.297, 6.197, -9.008], [-0.028, 2.158, -8.77], [-6.049, 9.063, -9.068], [-4.13, 6.139, -8.653], [-3.792, 10.534, -8.471], [0.027, 8.185, -7.433], [-4.014, 8.164, -7.198], [-0.146, 0.104, -7.186], [-0.087, 4.243, -7.432], [-1.959, 8.294, -5.903], [-6.232, 8.336, -5.916], [1.936, 4.178, -5.924], [-2.101, 4.133, -5.964], [-2.077, 6.231, -4.323], [-6.231, 6.231, -4.323], [2.077, 2.077, -4.323], [2.077, 6.231, -4.323], [0.0, 6.231, -2.726], [-4.154, 6.231, -2.726], [-4.154, 10.385, -2.726], [0.0, 2.077, -2.726], [0.0, 8.308, -1.363], [-4.154, 8.308, -1.363], [0.0, 0.0, -1.363], [0.0, 4.154, -1.363], [-2.077, 8.308, 0.0], [-6.231, 8.308, 0.0], [2.077, 4.154, 0.0], [-2.077, 4.154, 0.0], [-2.077, 6.231, 1.597], [-6.231, 6.231, 1.597], [2.077, 2.077, 1.597], [2.077, 6.231, 1.597], [0.0, 6.231, 3.195], [-4.154, 6.231, 3.195], [-4.154, 10.385, 3.195], [0.0, 2.077, 3.195], [0.0, 8.308, 4.557], [-4.154, 8.308, 4.557], [0.0, 0.0, 4.557], [0.0, 4.154, 4.557], [-2.07, 8.319, 5.966], [-6.225, 8.311, 5.933], [2.065, 4.134, 5.907], [-2.086, 4.211, 5.891], [1.935, 6.261, 7.413], [-6.149, 10.385, 7.548], [-1.962, 6.234, 7.585], [-6.136, 6.261, 7.584], [-0.112, 2.138, 8.892], [-4.031, 6.063, 9.208], [-4.088, 10.314, 9.229], [0.054, 6.208, 9.275], [3.942, 4.279, 10.198], [-0.554, 3.912, 10.497], [-3.101, 8.16, 10.576], [-0.441, 8.099, 10.842], [-5.38, 6.579, 11.478], [1.904, 3.666, 11.524], [-4.625, 9.872, 12.186], [-7.114, 8.49, 12.163], [0.266, 5.633, 12.435], [-1.713, 2.929, 13.288], [-3.736, 4.798, 13.547], [-4.162, 7.547, 13.729], [-2.354, 9.564, 13.789], [3.103, 4.488, 13.872], [1.057, 2.403, 13.848], [-1.505, 6.717, 14.233], [-6.526, 7.898, 15.251], [-1.014, 4.231, 15.62], [0.931, 6.429, 15.691], [-4.509, 9.997, 15.581], [-3.677, 6.897, 16.349], [-1.521, 8.995, 16.326], [1.717, 3.69, 16.393], [0.02, 1.133, 16.732], [-3.035, 4.306, 17.672], [-6.528, 7.523, 18.055], [-1.219, 6.593, 18.447], [-0.258, 3.603, 18.801], [1.81, 5.663, 18.817], [-3.449, 8.783, 18.64], [-5.511, 10.758, 18.562], [-4.777, 5.888, 19.317], [0.288, 0.876, 19.886], [-3.002, 4.284, 20.531], [1.898, 3.386, 21.261], [-5.331, 8.584, 20.953], [-3.27, 10.557, 21.271], [-0.077, 5.6, 21.121], [-2.188, 7.608, 21.088], [-1.285, 2.626, 21.728], [-4.558, 5.903, 22.292]]}}, {"contact_face": "(100)", "contact_strains_percent": [6.7, 6.7], "area_angstrom2": 69.0, "formula": "As38Au12Ga15In16Zr38", "electron_barrier_eV": -0.22, "hole_barrier_eV": 0.74, "interface_energy_J_per_m2": null, "rough_electron_barriers_at_the_semiconductors_upper_and_lower_faces_from_the_field_in_its_middle_eV": [0.12, -0.56], "depth_of_the_deepest_atom_whose_bonding_differs_from_the_bulks_angstrom": 4.6, "k_mesh": [4, 4, 1], "largest_force_eV_per_angstrom": 0.064, "relaxation_settled": true, "thickest_mixed_layer_angstrom": 5.4, "contact_atoms": 50, "contact_atoms_over_3.6_angstrom_from_the_semiconductors": 24, "structure_from_the_learned_potential": {"lattice_angstrom": [[8.308, -0.0, 0.0], [-0.0, 8.308, 0.0], [-3.055, -3.412, 40.624]], "species": ["Zr", "Zr", "As", "Au", "Zr", "Au", "Zr", "Zr", "As", "As", "Zr", "In", "As", "Zr", "As", "In", "In", "As", "Zr", "As", "As", "As", "In", "Ga", "Ga", "Ga", "Ga", "As", "As", "As", "As", "In", "In", "In", "In", "As", "As", "As", "As", "Ga", "Ga", "Ga", "Ga", "As", "As", "As", "As", "In", "In", "In", "In", "As", "As", "As", "As", "Ga", "Ga", "Ga", "Ga", "As", "As", "As", "As", "In", "In", "In", "In", "As", "As", "As", "As", "Ga", "Ga", "Zr", "Ga", "Zr", "As", "As", "Zr", "As", "As", "Zr", "Zr", "Au", "Zr", "Au", "As", "Zr", "Zr", "Au", "Au", "Zr", "Zr", "Zr", "Zr", "Zr", "Zr", "Zr", "Zr", "Zr", "Zr", "Au", "Au", "Zr", "Zr", "Au", "Au", "Zr", "Zr", "Zr", "Zr", "Zr", "Zr", "Zr", "Zr", "Zr", "Zr", "Au", "Au"], "cartesian_positions_angstrom": [[7.7, 0.162, -14.977], [3.967, 4.864, -14.632], [6.664, 5.723, -14.379], [2.024, 7.132, -13.921], [2.274, 1.87, -14.023], [5.153, 2.27, -13.941], [4.803, 7.812, -13.666], [7.685, 3.195, -13.334], [1.702, 4.471, -13.116], [8.395, 0.775, -12.446], [8.116, 6.385, -12.115], [5.496, 4.463, -11.814], [2.625, 0.375, -11.704], [3.144, 6.016, -11.206], [5.693, 7.44, -11.236], [6.248, 1.794, -10.665], [2.443, 3.12, -10.379], [0.899, 5.706, -9.549], [2.031, -0.092, -9.031], [4.166, 6.064, -8.622], [4.245, 1.915, -8.709], [0.129, 2.031, -8.966], [6.786, 6.639, -8.952], [-0.243, 0.104, -7.374], [8.505, 4.029, -7.503], [4.178, -0.103, -7.207], [4.205, 3.995, -7.229], [6.175, 8.34, -5.843], [6.38, 4.153, -6.02], [1.945, -0.018, -5.985], [2.113, 4.127, -5.937], [6.231, 6.231, -4.323], [6.231, 2.077, -4.323], [2.077, 6.231, -4.323], [2.077, 2.077, -4.323], [-0.0, 6.231, -2.726], [8.308, 2.077, -2.726], [4.154, 6.231, -2.726], [4.154, 2.077, -2.726], [0.0, 0.0, -1.363], [8.308, 4.154, -1.363], [4.154, -0.0, -1.363], [4.154, 4.154, -1.363], [6.231, 8.308, 0.0], [6.231, 4.154, 0.0], [2.077, -0.0, 0.0], [2.077, 4.154, 0.0], [6.231, 6.231, 1.597], [6.231, 2.077, 1.597], [2.077, 6.231, 1.597], [2.077, 2.077, 1.597], [-0.0, 6.231, 3.195], [8.308, 2.077, 3.195], [4.154, 6.231, 3.195], [4.154, 2.077, 3.195], [0.0, 0.0, 4.557], [8.308, 4.154, 4.557], [4.154, -0.0, 4.557], [4.154, 4.154, 4.557], [6.238, 8.291, 5.944], [6.252, 4.115, 5.953], [2.066, -0.011, 5.946], [2.068, 4.229, 5.869], [2.155, 2.164, 7.412], [6.157, 6.207, 7.539], [6.445, 2.033, 7.58], [1.999, 6.212, 7.583], [8.202, 6.34, 9.17], [0.242, 2.038, 9.307], [4.234, 2.032, 9.008], [4.119, 5.943, 9.228], [3.064, -0.023, 9.668], [7.657, 2.237, 12.013], [3.422, 3.798, 10.875], [8.178, 4.288, 10.472], [0.616, 8.16, 11.172], [6.217, 0.251, 11.534], [1.672, 5.558, 11.924], [4.008, 7.032, 12.017], [2.639, 1.406, 12.168], [5.355, 4.568, 12.4], [-0.515, 4.55, 13.491], [5.114, 1.968, 13.477], [7.052, 7.48, 13.811], [1.475, 6.89, 14.22], [2.4, 3.446, 13.959], [3.966, 7.99, 14.529], [0.182, 1.611, 14.629], [4.66, 5.289, 14.918], [6.626, 3.224, 16.144], [2.653, 7.162, 16.738], [3.465, 2.054, 16.261], [7.566, 6.158, 16.373], [5.79, 0.094, 16.435], [1.435, 4.266, 16.403], [4.622, 5.208, 17.692], [0.54, 1.108, 17.548], [7.725, 4.197, 19.054], [3.605, 0.242, 19.049], [5.711, 2.208, 18.841], [1.427, 6.405, 19.061], [2.599, 3.157, 18.952], [6.718, 7.375, 19.008], [4.69, 5.302, 20.316], [0.492, 1.129, 20.309], [6.715, 3.136, 21.66], [2.637, 7.415, 21.619], [3.703, 2.183, 21.686], [7.802, 6.4, 21.668], [5.754, 0.249, 21.609], [1.608, 4.213, 21.512], [4.745, 5.234, 22.934], [0.506, 1.085, 23.076], [7.861, 4.202, 24.086], [3.675, 0.072, 24.259], [5.934, 1.964, 24.704], [1.658, 6.294, 24.141], [2.497, 3.387, 24.08], [6.505, 7.238, 24.12]]}, "structure_relaxed_in_r2scan": {"lattice_angstrom": [[8.308, 0.0, 0.0], [0.0, 8.308, 0.0], [-3.011, -3.481, 40.648]], "species": ["Zr", "Zr", "As", "Au", "Zr", "Au", "Zr", "Zr", "As", "As", "Zr", "In", "As", "Zr", "As", "In", "In", "As", "Zr", "As", "As", "As", "In", "Ga", "Ga", "Ga", "Ga", "As", "As", "As", "As", "In", "In", "In", "In", "As", "As", "As", "As", "Ga", "Ga", "Ga", "Ga", "As", "As", "As", "As", "In", "In", "In", "In", "As", "As", "As", "As", "Ga", "Ga", "Ga", "Ga", "As", "As", "As", "As", "In", "In", "In", "In", "As", "As", "As", "As", "Ga", "Ga", "Zr", "Ga", "Zr", "As", "As", "Zr", "As", "As", "Zr", "Zr", "Au", "Zr", "Au", "As", "Zr", "Zr", "Au", "Au", "Zr", "Zr", "Zr", "Zr", "Zr", "Zr", "Zr", "Zr", "Zr", "Zr", "Au", "Au", "Zr", "Zr", "Au", "Au", "Zr", "Zr", "Zr", "Zr", "Zr", "Zr", "Zr", "Zr", "Zr", "Zr", "Au", "Au"], "cartesian_positions_angstrom": [[7.771, 0.232, -15.024], [3.967, 4.903, -14.695], [6.682, 5.761, -14.431], [2.032, 7.161, -13.924], [2.317, 1.873, -13.884], [5.155, 2.312, -13.966], [4.829, 7.852, -13.655], [7.692, 3.201, -13.325], [1.672, 4.548, -13.212], [8.37, 0.757, -12.47], [8.129, 6.393, -12.091], [5.509, 4.513, -11.843], [2.556, 0.328, -11.617], [3.103, 5.948, -11.23], [5.678, 7.444, -11.235], [6.241, 1.838, -10.715], [2.483, 3.013, -10.415], [0.885, 5.621, -9.566], [1.953, -0.195, -9.042], [4.186, 6.057, -8.634], [4.274, 1.902, -8.683], [0.12, 1.994, -8.946], [6.813, 6.652, -8.965], [-0.264, 0.125, -7.321], [8.529, 4.004, -7.536], [4.138, -0.127, -7.194], [4.24, 3.981, -7.231], [6.138, 8.333, -5.83], [6.409, 4.156, -6.018], [1.924, -0.011, -5.961], [2.132, 4.128, -5.937], [6.231, 6.231, -4.323], [6.231, 2.077, -4.323], [2.077, 6.231, -4.323], [2.077, 2.077, -4.323], [0.0, 6.231, -2.726], [8.308, 2.077, -2.726], [4.154, 6.231, -2.726], [4.154, 2.077, -2.726], [0.0, 0.0, -1.363], [8.308, 4.154, -1.363], [4.154, 0.0, -1.363], [4.154, 4.154, -1.363], [6.231, 8.308, 0.0], [6.231, 4.154, 0.0], [2.077, 0.0, 0.0], [2.077, 4.154, 0.0], [6.231, 6.231, 1.597], [6.231, 2.077, 1.597], [2.077, 6.231, 1.597], [2.077, 2.077, 1.597], [0.0, 6.231, 3.195], [8.308, 2.077, 3.195], [4.154, 6.231, 3.195], [4.154, 2.077, 3.195], [0.0, 0.0, 4.557], [8.308, 4.154, 4.557], [4.154, 0.0, 4.557], [4.154, 4.154, 4.557], [6.234, 8.286, 5.938], [6.246, 4.12, 5.945], [2.069, -0.027, 5.924], [2.07, 4.251, 5.875], [2.138, 2.155, 7.383], [6.127, 6.201, 7.562], [6.453, 2.035, 7.576], [1.988, 6.227, 7.623], [8.177, 6.362, 9.173], [0.241, 2.063, 9.249], [4.227, 2.027, 8.956], [4.091, 5.896, 9.243], [3.158, 0.004, 9.799], [7.601, 2.261, 12.059], [3.371, 3.729, 10.847], [8.171, 4.28, 10.48], [0.583, 8.203, 11.146], [6.172, 0.295, 11.538], [1.676, 5.552, 11.906], [4.116, 6.92, 12.041], [2.522, 1.424, 12.304], [5.303, 4.476, 12.394], [-0.555, 4.591, 13.499], [5.086, 1.951, 13.472], [7.064, 7.476, 13.772], [1.491, 6.842, 14.208], [2.391, 3.562, 13.95], [3.919, 7.982, 14.541], [0.136, 1.638, 14.682], [4.664, 5.336, 14.937], [6.624, 3.274, 16.208], [2.606, 7.24, 16.738], [3.486, 2.087, 16.266], [7.574, 6.208, 16.406], [5.75, 0.055, 16.413], [1.442, 4.256, 16.444], [4.59, 5.248, 17.709], [0.528, 1.116, 17.549], [7.676, 4.238, 19.04], [3.607, 0.262, 19.094], [5.717, 2.225, 18.898], [1.415, 6.429, 19.057], [2.616, 3.182, 18.961], [6.732, 7.404, 19.031], [4.669, 5.361, 20.334], [0.49, 1.173, 20.312], [6.729, 3.14, 21.67], [2.616, 7.4, 21.604], [3.693, 2.17, 21.691], [7.808, 6.398, 21.69], [5.79, 0.221, 21.636], [1.646, 4.234, 21.504], [4.771, 5.2, 22.941], [0.57, 1.089, 23.061], [7.885, 4.164, 24.106], [3.704, 0.042, 24.288], [5.964, 1.929, 24.651], [1.678, 6.288, 24.145], [2.504, 3.39, 24.089], [6.586, 7.218, 24.208]]}}], "notes_on_the_results": {"why_null": "Values of interface_energy_J_per_m2 and interface_energy_with_no_reservoir_J_per_m2 that aren't known to be sound are left out.", "notes": ["in cells 1 and 2 the two interfaces together are rich in the semiconductor's anions, as the search could choose among a face's endings and add atoms; a real contact with fewer to draw on could have another barrier", "at electron barriers under 0.17 eV the Fermi level is inside r²SCAN's own conduction band, whose electrons may hold the barrier up", "in all of its cells the two crystals have mixed, so the interface isn't abrupt: the barrier there is that of the mixed layer found, and not of the contact's own crystal and face, and the interface energy includes the heat of that reaction, as far as this thin cell and short search let it go", "the search could add or remove atoms at the chemical potentials given, as if from a reservoir", "along (001) this ordered alloy is a stack of pure planes, and the search tried only three of each face's four endings, so which parent compound's layer meets the contact, and a surplus of up to a plane, may come from that limit or from only a slight preference", "the calculated gap is 0.2 to 0.4 eV narrower than the measured one"]}, "run_times": ["structure search with the learned potential PET-MAD, 2 runs (116 to 119 atoms): 580 to 600 s each on 16 vCPUs (AMD EPYC).", "r²SCAN relaxation of a contact's cell in our DFT code, 2 runs (116 to 119 atoms): 128 s each on 16 vCPUs (AMD EPYC).", "r²SCAN single point of a contact's cell in our DFT code (116 atoms): 69 s on 16 vCPUs (AMD EPYC).", "r²SCAN single point of the bulk semiconductor in our DFT code (4 atoms): 7 s on 16 vCPUs (Intel Xeon).", "r²SCAN single points of the bulk references in our DFT code, 6 runs (1 to 8 atoms): 4 to 9 s each on 8 vCPUs (AMD EPYC, Intel Xeon).", "r²SCAN single points of the bulk references in our DFT code (2 atoms): 6 s on 16 vCPUs (AMD EPYC).", "r²SCAN single point of a contact's cell in our DFT code (119 atoms): 103 s on 32 vCPUs (AMD EPYC)."]}